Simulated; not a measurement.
{"formula": "LiAg3Ir2O6", "space_group": "C2/m", "property": "band gap", "method": {"name": "HSE06, without phonons or spin–orbit coupling", "program": "dft", "known_error": "In our one test on a magnet of a 4d or 5d metal HSE06's gap was about 2 eV wider than the measured one, and in 44 magnetic insulators of 3d metals it missed by 0.7 eV on average."}, "notes": ["The least direct gap is taken within one spin.", "HSE06's band edges were sought on its k-mesh, at points where the ground state's bands lie at or near their edges, and where its own levels pointed to a narrower gap. So a place that symmetry doesn't fix is usually taken from those bands, and is only rough.", "HSE06 with spin–orbit coupling isn't set up here for magnets.", "Spin–orbit coupling, which is left out, may change this gap.", "An atomic sphere holds only a third to three quarters of a 4d or 5d ion's spin.", "Coordinates of k are in the reciprocal axes of the conventional cell.", "The remaining notes are on the crystal's structure and ground state.", "Without a U, r²SCAN can turn an insulating oxide or halide with moments into a metal.", "The magnetic orders were compared without spin–orbit coupling, which is strong on Ir, and can change which is lowest.", "r²SCAN can give a metal moments that are too large, or that the real one lacks, and can choose the wrong order."], "caution": "Some of these results are doubtful; see the notes after them.", "values": {"band_gap_eV": 0.85, "gap_type": "indirect", "valence_top_at": "zone-boundary point k = (0, 1, 0)", "conduction_bottom_at": "near k = (0, 0.67, 0)", "least_direct_gap_eV": 0.9, "least_direct_gap_at": "zone-boundary point k = (0, 1, 0)", "band_gap_with_spin_orbit_eV": null, "sizes_of_the_largest_moments_within_atomic_spheres_μB": {"Ir": 0.51}}, "structure": {"cell": {"a": 5.301, "b": 9.117, "c": 6.527, "beta": 105.65}, "sites": [["Li", "2a", 0, 0, 0], ["Ag", "2d", 0, 0.5, 0.5], ["Ag", "4h", 0, 0.171, 0.5], ["Ir", "4g", 0, 0.3331, 0], ["O", "4i", 0.4079, 0, 0.1655], ["O", "8j", 0.1228, 0.1769, 0.835]], "relaxed_in": "r²SCAN", "starting_structure": "a measured one from the Crystallography Open Database"}, "ground_state": {"method": "r²SCAN", "program": "dft", "energy_above_hull_meV_per_atom": 24, "band_gap_eV": 0.0, "band_gap_with_spin_orbit_eV": 0.0, "magnetic_order": "ferromagnetic"}, "notes_on_the_results": {"notes": ["At their nearest, the two edges' k-points lie 0.23 Å⁻¹ apart.", "Both edges belong to the minority spin.", "HSE06 can hold up moments and open a false gap in a compound of a 4d or 5d metal that is really a metal, as many ruthenates and molybdates are.", "The structure was relaxed as a metal's, since r²SCAN leaves it no gap."]}, "run_times": {"this_property": ["HSE06 single point with band energies, 2 runs (12 atoms, 100 k-points, spin-polarised): 87 s (bands at 17 k-points) and 1.7 min (bands at 9 k-points) on 16 vCPUs (AMD EPYC).", "PBEsol+U single point, 5 runs (12 atoms, 18 k-points, spin-polarised): 6 to 13 s each on 4 vCPUs (AMD EPYC), summing to 43 s.", "PBEsol+U search for the lowest filling of the orbitals (12 atoms, 18 k-points, spin-polarised, light settings): 4.3 min on 4 vCPUs (AMD EPYC).", "HSE06 single point with band energies (12 atoms, 100 k-points, bands at 17 k-points, spin-polarised): 7.7 min on 16 vCPUs (AMD EPYC).", "Together these used 3.2 vCPU-hours."]}}